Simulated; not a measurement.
{"material": "PdGe on AlGaSb₂(001)", "family": "semiconductors under one contact", "design": {"semiconductor": "AlGaSb2", "face": "(001)", "contact": "PdGe"}, "name": "PdGe on AlGaSb₂(001)", "semiconductor": "AlGaSb2", "semiconductor_face": "(001)", "contact": "PdGe", "contact_structure": "MnP type", "contact_space_group": "Pnma", "spin": "none, so any magnetic order is left out", "terminating_element": null, "segregated_element": null, "method": "Periodic cells of alternating semiconductor and contact, each with two interfaces and its own orientation of the contact, which takes the strain. The learned potential PET-MAD chose each cell's endings and arrangement. Our DFT code then relaxed all but the semiconductor's middle in r²SCAN (PAW, 480 eV). A barrier joins r²SCAN's Fermi level to the bulk's HSE06 band edges through the electrostatic potential in that middle, with spin–orbit coupling in the valence edge. It and the interface energy are means of the cell's two interfaces. The interface energy is against the bulk semiconductor and the strained contact, whose strain energy is the learned potential's, at the chemical potentials given, which are in the middle of any range that is left free, and against the pure element for any added atoms. That with no reservoir has each cell at the potentials that favour it least, of those that the two crystals allow with the difference between the two mixed elements held as given. A relaxation has settled once its forces are under 0.12 eV/Å and the next step promises under 0.03 eV, or once they are under 0.35 eV/Å and two steps have gained under 0.03 eV.", "check_against_measurements": {"summary": "The calculated electron barriers were compared with 84 published values, for cleanly laid metals and a few silicides on 16 semiconductors, and their difference between two semiconductors under one contact was 0.42 eV off (root mean square), or 0.38 eV without two partly finished cases. Diamond, SiC, GaN and ZnO were then set aside, as their barriers had been 0.6 to 1.2 eV off in separate checks of changing the contact, and on the other eleven it was 0.30 eV off, against 0.58 eV for predicting none, with barriers that were 0.16 eV too low on average, and nearly 0.4 eV on ZnS, ZnTe and CdTe. The difference between two contacts on one III–V crystal was worse than predicting none, and so was that between two nitrides or other such compounds on Si or Ge. On Ge, counting a later comparison, six of the seven contacts that were calculated under 0.35 eV measure 0.49 to 0.60. The ordered alloys, InAs, GaSb, AlSb, AlP, BP, BAs, BeTe, CdSe, the polar faces of CdS, compound contacts on any of these but Si and Ge, hole barriers, interface energies and the effect of changing the face are unchecked.", "properties": {"electron barrier": {"bar": "missed, with an error in a change of 0.42 eV, against a bar of 0.40 and 1.50 for predicting no change, once two partly finished cases are counted", "least_change_taken_as_resolved": "0.45 eV"}}, "failed": {"a barrier's change between two contacts on one III–V crystal": "an error in a change of 0.22 eV, against a bar of 0.40 and 0.17 for predicting no change", "a barrier's change between two nitrides or other such compounds on Si or Ge": "an error in a change of 0.36 eV, against a bar of 0.40 and 0.26 for predicting no change"}}, "notes": ["every interface is clean and at 0 K; the search lets the outer 3 to 4 Å of each crystal mix, which for a reactive metal can take up most or all of the contact, as that may be only 11 Å thick", "the search is short and can miss the lowest arrangement, and the barriers have no image lowering or band bending", "the k-mesh is shifted to leave out the zone's centre, so states at a band's very edge aren't sampled; a negative barrier means that the Fermi level lies in the band, and its size is rough", "VASP supplied the band edges' small steps from the k-mesh to the true extrema, and the spin–orbit shift", "the two mixed elements' chemical potentials differ as the energies of formation of AlSb and GaSb do, or as nearly as the contact allows", "AlGaSb₂ is an ordered crystal, which stands for the alloy with equal parts", "a parent compound's calculated gap is 0.2 to 0.4 eV too narrow, so this crystal's is probably narrower than the real alloy's"], "caution": "Some of these results are doubtful; see the notes after them.", "electron_barrier_eV": 0.51, "hole_barrier_eV": 0.34, "hse06_band_gap_eV": 0.85, "interface_energy_J_per_m2": 0.42, "interface_energy_with_no_reservoir_J_per_m2": 0.91, "values_are": "means over the cells", "cells_without_a_result": 0, "barrier_standard_error_eV": 0.08, "barrier_standard_error_is": "from the 0.14 eV by which such a contact's cells usually scatter", "chemical_potentials_against_the_elements_eV": {"Al": -0.3, "Ga": -0.23, "Sb": -0.23, "Pd": -0.42, "Ge": -0.42}, "cells": [{"contact_face": "(010)", "contact_strains_percent": [6.7, -1.9], "area_angstrom2": 38.0, "formula": "Al10Ga9Ge14Pd20Sb17", "electron_barrier_eV": 0.52, "hole_barrier_eV": 0.33, "interface_energy_J_per_m2": 0.17, "rough_electron_barriers_at_the_semiconductors_upper_and_lower_faces_from_the_field_in_its_middle_eV": [0.47, 0.57], "k_mesh": [4, 4, 1], "largest_force_eV_per_angstrom": 0.091, "relaxation_settled": true, "thickest_mixed_layer_angstrom": 1.6, "contact_atoms": 34, "contact_atoms_over_3.6_angstrom_from_the_semiconductors": 17, "structure_from_the_learned_potential": {"lattice_angstrom": [[4.358, 4.358, 0.0], [-4.358, 4.358, 0.0], [0.757, -3.008, 40.692]], "species": ["Ge", "Pd", "Pd", "Ge", "Pd", "Ga", "Sb", "Pd", "Pd", "Al", "Al", "Sb", "Sb", "Ga", "Ga", "Sb", "Sb", "Al", "Al", "Sb", "Sb", "Ga", "Ga", "Sb", "Sb", "Al", "Al", "Sb", "Sb", "Ga", "Ga", "Sb", "Sb", "Al", "Al", "Sb", "Sb", "Ga", "Ga", "Sb", "Sb", "Pd", "Al", "Pd", "Al", "Pd", "Pd", "Ge", "Ge", "Pd", "Ge", "Ge", "Pd", "Pd", "Ge", "Pd", "Pd", "Ge", "Ge", "Ge", "Pd", "Pd", "Ge", "Pd", "Pd", "Ge", "Ge", "Ge", "Pd", "Pd"], "cartesian_positions_angstrom": [[1.478, 6.53, -14.557], [-1.03, 6.324, -14.546], [-3.628, 4.702, -14.443], [0.976, 2.944, -14.318], [-0.963, 2.156, -12.991], [3.148, 4.042, -12.854], [-1.769, 4.685, -12.395], [0.691, 6.944, -12.233], [0.88, 4.104, -11.947], [2.317, 5.834, -10.758], [2.142, 2.387, -10.734], [0.05, 6.613, -9.322], [-0.011, 2.134, -9.18], [0.025, -0.016, -7.653], [-0.033, 4.398, -7.736], [2.179, 4.358, -6.152], [-2.179, 4.358, -6.152], [2.179, 2.179, -4.608], [2.179, 6.537, -4.608], [0.0, 6.537, -3.064], [0.0, 2.179, -3.064], [0.0, 0.0, -1.532], [0.0, 4.358, -1.532], [2.179, 4.358, 0.0], [-2.179, 4.358, 0.0], [2.179, 2.179, 1.544], [2.179, 6.537, 1.544], [0.0, 6.537, 3.088], [0.0, 2.179, 3.088], [0.0, 0.0, 4.62], [0.0, 4.358, 4.62], [2.179, 4.358, 6.152], [-2.179, 4.358, 6.152], [2.137, 2.176, 7.709], [2.233, 6.539, 7.674], [0.03, 6.474, 9.147], [-0.022, 2.272, 9.323], [4.31, 4.302, 10.61], [-0.016, 4.491, 10.971], [2.347, 3.604, 12.335], [-2.38, 4.18, 12.341], [1.372, 5.999, 12.697], [-1.025, 1.499, 14.224], [1.554, 1.708, 14.209], [-0.325, 5.193, 14.276], [-0.13, 7.763, 14.348], [-0.167, 3.307, 15.913], [-2.606, 4.216, 15.89], [2.324, 3.589, 15.896], [1.498, 6.05, 15.99], [-0.36, 5.205, 17.636], [-0.983, 1.473, 17.658], [-0.157, 7.728, 17.644], [1.533, 1.692, 17.654], [2.356, 3.561, 19.347], [1.508, 6.042, 19.356], [-0.154, 3.346, 19.339], [-2.643, 4.204, 19.362], [-0.367, 5.186, 21.076], [-1.0, 1.485, 21.086], [-0.148, 7.707, 21.054], [1.514, 1.69, 21.111], [2.382, 3.564, 22.79], [1.493, 6.041, 22.799], [-0.158, 3.357, 22.824], [-2.655, 4.177, 22.806], [-0.351, 5.247, 24.515], [-1.025, 1.483, 24.538], [-0.127, 7.768, 24.574], [1.508, 1.673, 24.497]]}, "structure_relaxed_in_r2scan": {"lattice_angstrom": [[4.358, 4.358, 0.0], [-4.358, 4.358, 0.0], [0.73, -3.012, 40.645]], "species": ["Ge", "Pd", "Pd", "Ge", "Pd", "Ga", "Sb", "Pd", "Pd", "Al", "Al", "Sb", "Sb", "Ga", "Ga", "Sb", "Sb", "Al", "Al", "Sb", "Sb", "Ga", "Ga", "Sb", "Sb", "Al", "Al", "Sb", "Sb", "Ga", "Ga", "Sb", "Sb", "Al", "Al", "Sb", "Sb", "Ga", "Ga", "Sb", "Sb", "Pd", "Al", "Pd", "Al", "Pd", "Pd", "Ge", "Ge", "Pd", "Ge", "Ge", "Pd", "Pd", "Ge", "Pd", "Pd", "Ge", "Ge", "Ge", "Pd", "Pd", "Ge", "Pd", "Pd", "Ge", "Ge", "Ge", "Pd", "Pd"], "cartesian_positions_angstrom": [[1.521, 6.503, -14.555], [-0.985, 6.328, -14.501], [-3.567, 4.721, -14.41], [1.018, 2.929, -14.352], [-0.916, 2.174, -12.943], [3.168, 4.049, -12.885], [-1.748, 4.723, -12.362], [0.752, 7.022, -12.257], [0.918, 4.17, -12.002], [2.294, 5.883, -10.737], [2.074, 2.425, -10.724], [0.012, 6.575, -9.323], [-0.034, 2.12, -9.135], [0.028, -0.052, -7.651], [-0.035, 4.388, -7.715], [2.179, 4.358, -6.152], [-2.179, 4.358, -6.152], [2.179, 2.179, -4.608], [2.179, 6.537, -4.608], [0.0, 6.537, -3.064], [0.0, 2.179, -3.064], [0.0, 0.0, -1.532], [0.0, 4.358, -1.532], [2.179, 4.358, 0.0], [-2.179, 4.358, 0.0], [2.179, 2.179, 1.544], [2.179, 6.537, 1.544], [0.0, 6.537, 3.088], [0.0, 2.179, 3.088], [0.0, 0.0, 4.62], [0.0, 4.358, 4.62], [2.179, 4.358, 6.152], [-2.179, 4.358, 6.152], [2.129, 2.177, 7.711], [2.206, 6.54, 7.678], [0.007, 6.488, 9.154], [-0.043, 2.3, 9.324], [4.278, 4.332, 10.611], [-0.048, 4.493, 10.983], [2.308, 3.523, 12.295], [-2.427, 4.138, 12.336], [1.41, 5.922, 12.705], [-0.995, 1.513, 14.261], [1.582, 1.684, 14.178], [-0.292, 5.214, 14.325], [-0.118, 7.773, 14.255], [-0.136, 3.317, 15.904], [-2.631, 4.203, 15.917], [2.371, 3.594, 15.895], [1.517, 6.071, 16.008], [-0.34, 5.222, 17.632], [-0.956, 1.485, 17.658], [-0.15, 7.765, 17.712], [1.579, 1.706, 17.642], [2.322, 3.549, 19.362], [1.522, 6.022, 19.364], [-0.188, 3.344, 19.334], [-2.637, 4.19, 19.352], [-0.334, 5.227, 21.06], [-0.977, 1.501, 21.08], [-0.138, 7.753, 21.038], [1.549, 1.679, 21.064], [2.359, 3.539, 22.766], [1.502, 5.999, 22.787], [-0.204, 3.35, 22.747], [-2.656, 4.159, 22.767], [-0.334, 5.233, 24.498], [-0.987, 1.496, 24.508], [-0.113, 7.775, 24.525], [1.537, 1.671, 24.433]]}}, {"contact_face": "(100)", "contact_strains_percent": [2.7, -0.7], "area_angstrom2": 114.0, "formula": "Al30Ga24Ge39Pd52Sb54", "electron_barrier_eV": 0.55, "hole_barrier_eV": 0.3, "interface_energy_J_per_m2": 0.54, "rough_electron_barriers_at_the_semiconductors_upper_and_lower_faces_from_the_field_in_its_middle_eV": [0.45, 0.64], "k_mesh": [4, 2, 1], "largest_force_eV_per_angstrom": 0.056, "relaxation_settled": true, "thickest_mixed_layer_angstrom": 2.6, "contact_atoms": 91, "contact_atoms_over_3.6_angstrom_from_the_semiconductors": 53, "structure_from_the_learned_potential": {"lattice_angstrom": [[4.358, 8.716, 0.0], [-8.716, 8.716, 0.0], [1.633, -4.769, 40.178]], "species": ["Pd", "Pd", "Pd", "Pd", "Pd", "Pd", "Pd", "Pd", "Pd", "Pd", "Ge", "Ge", "Ge", "Ge", "Ge", "Ge", "Ge", "Ge", "Ge", "Ge", "Pd", "Pd", "Pd", "Pd", "Pd", "Pd", "Pd", "Pd", "Pd", "Pd", "Sb", "Sb", "Pd", "Sb", "Sb", "Sb", "Sb", "Al", "Al", "Al", "Al", "Al", "Al", "Sb", "Sb", "Sb", "Sb", "Sb", "Sb", "Ga", "Ga", "Ga", "Ga", "Ga", "Ga", "Sb", "Sb", "Sb", "Sb", "Sb", "Sb", "Al", "Al", "Al", "Al", "Al", "Al", "Sb", "Sb", "Sb", "Sb", "Sb", "Sb", "Ga", "Ga", "Ga", "Ga", "Ga", "Ga", "Sb", "Sb", "Sb", "Sb", "Sb", "Sb", "Al", "Al", "Al", "Al", "Al", "Al", "Sb", "Sb", "Sb", "Sb", "Sb", "Sb", "Ga", "Ga", "Ga", "Ga", "Ga", "Ga", "Sb", "Sb", "Sb", "Sb", "Sb", "Sb", "Al", "Al", "Al", "Al", "Al", "Al", "Sb", "Sb", "Sb", "Sb", "Sb", "Sb", "Ga", "Ga", "Ga", "Ga", "Ga", "Ga", "Sb", "Sb", "Sb", "Sb", "Sb", "Sb", "Al", "Pd", "Al", "Al", "Al", "Al", "Pd", "Pd", "Pd", "Pd", "Pd", "Pd", "Pd", "Pd", "Pd", "Pd", "Ge", "Ge", "Al", "Ge", "Ge", "Ge", "Ge", "Ge", "Ge", "Ge", "Pd", "Pd", "Pd", "Pd", "Pd", "Pd", "Pd", "Pd", "Pd", "Pd", "Ge", "Ge", "Ge", "Ge", "Ge", "Ge", "Ge", "Ge", "Ge", "Ge", "Pd", "Pd", "Pd", "Pd", "Pd", "Pd", "Pd", "Pd", "Pd", "Pd", "Ge", "Ge", "Ge", "Ge", "Ge", "Ge", "Ge", "Ge", "Ge", "Ge"], "cartesian_positions_angstrom": [[-0.396, 12.268, -16.803], [0.429, 8.728, -16.807], [1.374, 5.304, -16.772], [3.278, 7.7, -16.754], [-6.479, 10.549, -16.703], [-5.62, 7.044, -16.685], [-3.743, 9.419, -16.692], [-1.957, 2.582, -16.687], [-4.557, 12.964, -16.673], [-2.806, 5.904, -16.649], [-1.443, 10.092, -15.718], [-2.184, 13.624, -15.597], [-0.466, 6.666, -15.579], [0.383, 3.171, -15.56], [-7.307, 8.499, -15.366], [2.106, 9.275, -15.055], [-4.828, 11.07, -14.868], [-5.645, 14.586, -14.874], [-4.023, 7.394, -14.817], [-3.125, 4.065, -14.743], [-1.034, 11.9, -14.132], [0.787, 5.138, -14.044], [-0.154, 8.713, -14.043], [3.88, 8.034, -13.93], [-3.128, 9.533, -13.93], [-1.335, 2.521, -13.879], [-3.842, 13.146, -13.86], [-7.109, 10.522, -13.796], [-6.341, 6.757, -13.781], [-2.101, 6.263, -13.77], [-5.454, 8.873, -12.37], [-6.022, 13.077, -12.263], [-3.401, 4.204, -12.22], [1.851, 8.609, -12.21], [-0.728, 4.349, -12.015], [-1.812, 13.043, -11.953], [-1.671, 8.631, -11.921], [1.999, 10.973, -10.958], [-6.506, 6.743, -10.941], [-6.623, 10.847, -10.92], [-2.408, 6.24, -10.916], [2.128, 6.438, -10.663], [-2.19, 10.863, -10.486], [-0.096, 2.142, -9.354], [-4.316, 15.339, -9.297], [-0.134, 6.467, -9.244], [-4.43, 6.575, -9.219], [-4.491, 10.906, -9.203], [0.051, 10.916, -9.106], [-4.362, 4.41, -7.66], [-4.356, 8.74, -7.677], [-4.347, 13.129, -7.723], [-0.002, 0.032, -7.705], [-0.001, 4.299, -7.722], [0.004, 8.658, -7.687], [-2.179, 13.075, -6.152], [-6.537, 8.716, -6.152], [2.179, 4.358, -6.152], [2.179, 8.716, -6.152], [-2.179, 4.358, -6.152], [-2.179, 8.716, -6.152], [-2.179, 10.896, -4.608], [-6.537, 6.537, -4.608], [-6.537, 10.896, -4.608], [2.179, 6.537, -4.608], [-2.179, 2.179, -4.608], [-2.179, 6.537, -4.608], [0.0, 10.896, -3.064], [-4.358, 6.537, -3.064], [-4.358, 10.896, -3.064], [-4.358, 15.254, -3.064], [0.0, 2.179, -3.064], [0.0, 6.537, -3.064], [-4.358, 4.358, -1.532], [-4.358, 8.716, -1.532], [-4.358, 13.075, -1.532], [0.0, 0.0, -1.532], [0.0, 4.358, -1.532], [0.0, 8.716, -1.532], [-2.179, 13.075, 0.0], [-6.537, 8.716, 0.0], [2.179, 4.358, 0.0], [2.179, 8.716, 0.0], [-2.179, 4.358, 0.0], [-2.179, 8.716, 0.0], [-2.179, 10.896, 1.544], [-6.537, 6.537, 1.544], [-6.537, 10.896, 1.544], [2.179, 6.537, 1.544], [-2.179, 2.179, 1.544], [-2.179, 6.537, 1.544], [0.0, 10.896, 3.088], [-4.358, 6.537, 3.088], [-4.358, 10.896, 3.088], [-4.358, 15.254, 3.088], [0.0, 2.179, 3.088], [0.0, 6.537, 3.088], [-4.358, 4.358, 4.62], [-4.358, 8.716, 4.62], [-4.358, 13.075, 4.62], [0.0, 0.0, 4.62], [0.0, 4.358, 4.62], [0.0, 8.716, 4.62], [-2.179, 13.075, 6.152], [-6.537, 8.716, 6.152], [2.179, 4.358, 6.152], [2.179, 8.716, 6.152], [-2.179, 4.358, 6.152], [-2.179, 8.716, 6.152], [-2.133, 10.898, 7.675], [-6.53, 6.539, 7.707], [-6.508, 10.89, 7.687], [2.194, 6.54, 7.692], [-2.215, 2.184, 7.676], [-2.241, 6.532, 7.698], [-0.013, 2.173, 9.146], [-0.027, 6.577, 9.192], [-4.295, 10.867, 9.214], [-0.003, 10.852, 9.268], [-4.35, 15.137, 9.254], [-4.385, 6.524, 9.326], [4.246, 8.664, 10.638], [0.061, 4.382, 10.644], [-0.101, 13.007, 10.844], [-4.189, 8.76, 10.83], [-0.176, 8.669, 10.853], [-4.297, 12.95, 10.872], [-6.628, 9.337, 12.081], [-2.108, 4.362, 12.176], [2.127, 8.75, 12.248], [-6.576, 12.972, 12.291], [-2.198, 12.963, 12.585], [-2.037, 9.408, 12.663], [-2.574, 15.622, 13.18], [-4.431, 8.131, 13.303], [2.778, 6.507, 13.594], [-3.048, 6.254, 13.915], [2.023, 11.045, 13.909], [0.694, 2.074, 14.078], [3.419, 9.071, 14.691], [-0.372, 10.774, 14.84], [-1.335, 4.693, 14.847], [-5.458, 5.768, 14.889], [1.524, 4.147, 14.908], [-6.583, 8.917, 14.91], [-3.083, 11.982, 14.996], [0.666, 7.224, 15.02], [-2.106, 8.314, 15.03], [-3.976, 15.268, 15.155], [-5.401, 11.151, 15.698], [-3.72, 4.159, 15.765], [-4.509, 7.833, 15.909], [1.29, 9.393, 15.997], [2.482, 6.018, 16.192], [-1.153, 6.665, 16.615], [-2.049, 10.298, 16.633], [-0.156, 3.362, 16.649], [-2.75, 13.758, 16.692], [-8.141, 8.552, 16.754], [-1.248, 1.295, 17.679], [-5.736, 9.351, 17.672], [-6.566, 12.646, 17.726], [-2.097, 4.573, 17.715], [-4.805, 5.728, 17.722], [0.317, 11.048, 17.743], [-3.842, 11.671, 17.755], [-2.93, 8.181, 17.796], [1.226, 7.555, 17.842], [-4.573, 15.129, 17.952], [-7.607, 10.609, 18.812], [0.262, 5.364, 18.776], [-0.624, 8.921, 18.833], [-1.493, 12.375, 18.817], [-6.593, 7.159, 18.812], [2.914, 8.007, 19.579], [-2.362, 2.753, 19.548], [-3.186, 6.255, 19.52], [-4.087, 9.757, 19.5], [-4.961, 13.19, 19.589], [-6.417, 9.039, 20.57], [1.389, 3.83, 20.587], [0.532, 7.262, 20.593], [-0.327, 10.778, 20.623], [-1.184, 14.274, 20.608], [-0.511, 1.39, 20.627], [-1.384, 4.872, 20.612], [-2.255, 8.413, 20.648], [-3.098, 11.859, 20.63], [-3.94, 15.331, 20.681], [-5.459, 11.151, 21.647], [2.405, 5.937, 21.671], [1.509, 9.4, 21.698], [-3.733, 4.182, 21.686], [-4.568, 7.675, 21.686], [-8.033, 8.566, 22.408], [-0.285, 3.273, 22.401], [-1.133, 6.784, 22.393], [-1.949, 10.298, 22.441], [-2.824, 13.78, 22.448]]}, "structure_relaxed_in_r2scan": {"lattice_angstrom": [[4.358, 8.716, 0.0], [-8.716, 8.716, 0.0], [1.625, -4.793, 40.159]], "species": ["Pd", "Pd", "Pd", "Pd", "Pd", "Pd", "Pd", "Pd", "Pd", "Pd", "Ge", "Ge", "Ge", "Ge", "Ge", "Ge", "Ge", "Ge", "Ge", "Ge", "Pd", "Pd", "Pd", "Pd", "Pd", "Pd", "Pd", "Pd", "Pd", "Pd", "Sb", "Sb", "Pd", "Sb", "Sb", "Sb", "Sb", "Al", "Al", "Al", "Al", "Al", "Al", "Sb", "Sb", "Sb", "Sb", "Sb", "Sb", "Ga", "Ga", "Ga", "Ga", "Ga", "Ga", "Sb", "Sb", "Sb", "Sb", "Sb", "Sb", "Al", "Al", "Al", "Al", "Al", "Al", "Sb", "Sb", "Sb", "Sb", "Sb", "Sb", "Ga", "Ga", "Ga", "Ga", "Ga", "Ga", "Sb", "Sb", "Sb", "Sb", "Sb", "Sb", "Al", "Al", "Al", "Al", "Al", "Al", "Sb", "Sb", "Sb", "Sb", "Sb", "Sb", "Ga", "Ga", "Ga", "Ga", "Ga", "Ga", "Sb", "Sb", "Sb", "Sb", "Sb", "Sb", "Al", "Al", "Al", "Al", "Al", "Al", "Sb", "Sb", "Sb", "Sb", "Sb", "Sb", "Ga", "Ga", "Ga", "Ga", "Ga", "Ga", "Sb", "Sb", "Sb", "Sb", "Sb", "Sb", "Al", "Pd", "Al", "Al", "Al", "Al", "Pd", "Pd", "Pd", "Pd", "Pd", "Pd", "Pd", "Pd", "Pd", "Pd", "Ge", "Ge", "Al", "Ge", "Ge", "Ge", "Ge", "Ge", "Ge", "Ge", "Pd", "Pd", "Pd", "Pd", "Pd", "Pd", "Pd", "Pd", "Pd", "Pd", "Ge", "Ge", "Ge", "Ge", "Ge", "Ge", "Ge", "Ge", "Ge", "Ge", "Pd", "Pd", "Pd", "Pd", "Pd", "Pd", "Pd", "Pd", "Pd", "Pd", "Ge", "Ge", "Ge", "Ge", "Ge", "Ge", "Ge", "Ge", "Ge", "Ge"], "cartesian_positions_angstrom": [[-0.379, 12.285, -16.79], [0.445, 8.726, -16.761], [1.396, 5.342, -16.739], [3.275, 7.747, -16.722], [-6.458, 10.56, -16.681], [-5.616, 7.059, -16.677], [-3.748, 9.445, -16.685], [-1.968, 2.553, -16.681], [-4.575, 12.984, -16.658], [-2.824, 5.936, -16.625], [-1.433, 10.1, -15.727], [-2.191, 13.635, -15.616], [-0.47, 6.652, -15.554], [0.379, 3.168, -15.59], [-7.319, 8.5, -15.405], [2.084, 9.294, -15.003], [-4.846, 11.084, -14.854], [-5.631, 14.61, -14.846], [-4.047, 7.377, -14.794], [-3.14, 4.043, -14.766], [-1.044, 11.921, -14.133], [0.787, 5.091, -14.026], [-0.222, 8.717, -13.976], [3.909, 8.084, -13.916], [-3.134, 9.537, -13.94], [-1.332, 2.544, -13.871], [-3.805, 13.132, -13.858], [-7.13, 10.559, -13.758], [-6.368, 6.76, -13.718], [-2.1, 6.232, -13.752], [-5.437, 8.892, -12.429], [-5.969, 13.084, -12.277], [-3.416, 4.17, -12.235], [1.862, 8.598, -12.22], [-0.734, 4.374, -12.012], [-1.823, 13.011, -11.941], [-1.762, 8.641, -11.903], [2.044, 10.971, -10.983], [-6.507, 6.719, -10.97], [-6.623, 10.86, -10.931], [-2.411, 6.235, -10.911], [2.114, 6.429, -10.669], [-2.202, 10.875, -10.452], [-0.094, 2.113, -9.335], [-4.314, 15.338, -9.301], [-0.143, 6.465, -9.23], [-4.45, 6.566, -9.215], [-4.51, 10.893, -9.187], [0.069, 10.919, -9.115], [-4.363, 4.403, -7.656], [-4.359, 8.726, -7.667], [-4.346, 13.127, -7.723], [0.003, 0.019, -7.695], [-0.004, 4.285, -7.715], [0.01, 8.66, -7.684], [-2.179, 13.075, -6.152], [-6.537, 8.716, -6.152], [2.179, 4.358, -6.152], [2.179, 8.716, -6.152], [-2.179, 4.358, -6.152], [-2.179, 8.716, -6.152], [-2.179, 10.896, -4.608], [-6.537, 6.537, -4.608], [-6.537, 10.896, -4.608], [2.179, 6.537, -4.608], [-2.179, 2.179, -4.608], [-2.179, 6.537, -4.608], [0.0, 10.896, -3.064], [-4.358, 6.537, -3.064], [-4.358, 10.896, -3.064], [-4.358, 15.254, -3.064], [0.0, 2.179, -3.064], [0.0, 6.537, -3.064], [-4.358, 4.358, -1.532], [-4.358, 8.716, -1.532], [-4.358, 13.075, -1.532], [0.0, 0.0, -1.532], [0.0, 4.358, -1.532], [0.0, 8.716, -1.532], [-2.179, 13.075, 0.0], [-6.537, 8.716, 0.0], [2.179, 4.358, 0.0], [2.179, 8.716, 0.0], [-2.179, 4.358, 0.0], [-2.179, 8.716, 0.0], [-2.179, 10.896, 1.544], [-6.537, 6.537, 1.544], [-6.537, 10.896, 1.544], [2.179, 6.537, 1.544], [-2.179, 2.179, 1.544], [-2.179, 6.537, 1.544], [0.0, 10.896, 3.088], [-4.358, 6.537, 3.088], [-4.358, 10.896, 3.088], [-4.358, 15.254, 3.088], [0.0, 2.179, 3.088], [0.0, 6.537, 3.088], [-4.358, 4.358, 4.62], [-4.358, 8.716, 4.62], [-4.358, 13.075, 4.62], [0.0, 0.0, 4.62], [0.0, 4.358, 4.62], [0.0, 8.716, 4.62], [-2.179, 13.075, 6.152], [-6.537, 8.716, 6.152], [2.179, 4.358, 6.152], [2.179, 8.716, 6.152], [-2.179, 4.358, 6.152], [-2.179, 8.716, 6.152], [-2.118, 10.9, 7.687], [-6.516, 6.534, 7.714], [-6.491, 10.892, 7.694], [2.198, 6.54, 7.695], [-2.199, 2.182, 7.692], [-2.217, 6.529, 7.704], [0.013, 2.176, 9.17], [-0.006, 6.572, 9.2], [-4.278, 10.884, 9.23], [0.013, 10.847, 9.294], [-4.342, 15.145, 9.258], [-4.362, 6.513, 9.324], [4.296, 8.663, 10.663], [0.069, 4.389, 10.662], [-0.106, 13.007, 10.856], [-4.179, 8.754, 10.814], [-0.198, 8.655, 10.871], [-4.302, 12.981, 10.889], [-6.581, 9.403, 12.087], [-2.104, 4.379, 12.174], [2.156, 8.763, 12.237], [-6.571, 13.011, 12.304], [-2.187, 12.986, 12.586], [-2.046, 9.457, 12.623], [-2.587, 15.657, 13.173], [-4.449, 8.104, 13.279], [2.821, 6.532, 13.59], [-3.04, 6.231, 13.965], [1.988, 11.038, 13.892], [0.638, 2.105, 14.064], [3.408, 9.07, 14.694], [-0.377, 10.744, 14.836], [-1.317, 4.626, 14.833], [-5.457, 5.714, 14.854], [1.542, 4.143, 14.917], [-6.591, 8.967, 14.899], [-3.088, 12.033, 15.021], [0.618, 7.218, 14.966], [-2.141, 8.334, 14.997], [-3.946, 15.301, 15.143], [-5.416, 11.169, 15.747], [-3.731, 4.127, 15.78], [-4.543, 7.826, 15.872], [1.281, 9.37, 16.016], [2.462, 6.063, 16.149], [-1.165, 6.684, 16.588], [-2.064, 10.294, 16.648], [-0.163, 3.368, 16.689], [-2.759, 13.793, 16.736], [-8.126, 8.568, 16.756], [-1.248, 1.26, 17.686], [-5.722, 9.3, 17.664], [-6.568, 12.708, 17.73], [-2.138, 4.616, 17.698], [-4.824, 5.758, 17.694], [0.317, 11.002, 17.746], [-3.864, 11.665, 17.744], [-2.959, 8.158, 17.764], [1.213, 7.51, 17.843], [-4.629, 15.161, 17.92], [-7.583, 10.607, 18.796], [0.223, 5.349, 18.782], [-0.639, 8.882, 18.824], [-1.491, 12.368, 18.809], [-6.622, 7.147, 18.817], [2.888, 8.002, 19.594], [-2.363, 2.732, 19.542], [-3.203, 6.245, 19.519], [-4.091, 9.749, 19.509], [-4.959, 13.212, 19.59], [-6.423, 9.038, 20.577], [1.37, 3.814, 20.59], [0.503, 7.262, 20.604], [-0.348, 10.776, 20.612], [-1.204, 14.288, 20.605], [-0.493, 1.389, 20.624], [-1.399, 4.853, 20.619], [-2.256, 8.395, 20.639], [-3.093, 11.867, 20.632], [-3.945, 15.361, 20.666], [-5.451, 11.164, 21.628], [2.386, 5.921, 21.659], [1.507, 9.402, 21.673], [-3.749, 4.186, 21.667], [-4.588, 7.681, 21.69], [-8.038, 8.574, 22.432], [-0.284, 3.266, 22.405], [-1.148, 6.789, 22.395], [-1.966, 10.305, 22.429], [-2.823, 13.788, 22.436]]}}, {"contact_face": "(100)", "contact_strains_percent": [4.0, -1.9], "area_angstrom2": 114.0, "formula": "Al30Ga30Ge40Pd52Sb54", "electron_barrier_eV": 0.45, "hole_barrier_eV": 0.4, "interface_energy_J_per_m2": 0.56, "k_mesh": [4, 2, 1], "largest_force_eV_per_angstrom": 0.06, "relaxation_settled": true, "thickest_mixed_layer_angstrom": 0.9, "contact_atoms": 92, "contact_atoms_over_3.6_angstrom_from_the_semiconductors": 54, "structure_from_the_learned_potential": {"lattice_angstrom": [[4.358, 4.358, 0.0], [-13.075, 13.075, 0.0], [4.276, -4.385, 41.709]], "species": ["Pd", "Pd", "Pd", "Pd", "Pd", "Pd", "Pd", "Pd", "Pd", "Pd", "Ge", "Ge", "Ge", "Ge", "Ge", "Ge", "Ge", "Ge", "Ge", "Ge", "Pd", "Pd", "Pd", "Pd", "Pd", "Pd", "Pd", "Pd", "Pd", "Pd", "Ga", "Ga", "Ga", "Ga", "Ga", "Ga", "Pd", "Sb", "Sb", "Sb", "Sb", "Sb", "Sb", "Al", "Al", "Al", "Al", "Al", "Al", "Sb", "Sb", "Sb", "Sb", "Sb", "Sb", "Ga", "Ga", "Ga", "Ga", "Ga", "Ga", "Sb", "Sb", "Sb", "Sb", "Sb", "Sb", "Al", "Al", "Al", "Al", "Al", "Al", "Sb", "Sb", "Sb", "Sb", "Sb", "Sb", "Ga", "Ga", "Ga", "Ga", "Ga", "Ga", "Sb", "Sb", "Sb", "Sb", "Sb", "Sb", "Al", "Al", "Al", "Al", "Al", "Al", "Sb", "Sb", "Sb", "Sb", "Sb", "Sb", "Ga", "Ga", "Ga", "Ga", "Ga", "Ga", "Sb", "Sb", "Sb", "Sb", "Sb", "Sb", "Al", "Al", "Al", "Al", "Al", "Al", "Sb", "Sb", "Sb", "Sb", "Sb", "Sb", "Ga", "Ga", "Ga", "Ga", "Ga", "Ga", "Sb", "Sb", "Sb", "Sb", "Sb", "Sb", "Pd", "Al", "Al", "Al", "Al", "Al", "Al", "Pd", "Pd", "Pd", "Pd", "Pd", "Pd", "Pd", "Pd", "Pd", "Pd", "Ge", "Ge", "Ge", "Ge", "Ge", "Ge", "Ge", "Ge", "Ge", "Ge", "Pd", "Pd", "Pd", "Pd", "Pd", "Pd", "Pd", "Pd", "Pd", "Pd", "Ge", "Ge", "Ge", "Ge", "Ge", "Ge", "Ge", "Ge", "Ge", "Ge", "Pd", "Pd", "Pd", "Pd", "Pd", "Pd", "Pd", "Pd", "Pd", "Pd", "Ge", "Ge", "Ge", "Ge", "Ge", "Ge", "Ge", "Ge", "Ge", "Ge"], "cartesian_positions_angstrom": [[-3.854, 6.532, -18.182], [-9.011, 11.722, -18.102], [-11.679, 14.44, -18.055], [-0.818, 6.851, -18.098], [-8.644, 14.739, -18.027], [-1.121, 3.899, -17.995], [-5.998, 12.087, -17.957], [-6.358, 9.144, -17.945], [1.808, 4.304, -17.924], [-3.449, 9.498, -17.94], [-3.467, 4.232, -17.077], [-11.284, 12.134, -16.981], [-6.14, 6.833, -16.9], [-8.624, 9.472, -16.849], [-0.884, 1.704, -16.76], [-7.822, 12.955, -16.246], [-2.609, 7.586, -16.261], [-10.461, 15.553, -16.141], [0.005, 5.126, -16.075], [-5.163, 10.312, -15.958], [-4.331, 5.953, -15.451], [-9.509, 11.345, -15.321], [-0.366, 7.41, -15.331], [-12.142, 13.848, -15.258], [-8.204, 15.229, -15.269], [-5.584, 12.653, -15.168], [-6.868, 8.552, -15.127], [-1.876, 3.667, -15.125], [-2.854, 9.797, -15.09], [2.278, 4.756, -15.063], [0.401, 2.998, -14.234], [-4.507, 8.069, -14.095], [-8.786, 13.274, -13.733], [-8.591, 9.854, -13.626], [-8.756, 16.746, -13.442], [-4.066, 4.512, -13.415], [-2.487, 6.556, -13.411], [-2.166, 9.042, -12.487], [-6.455, 13.02, -12.413], [-1.608, 4.162, -12.388], [-6.44, 8.792, -12.309], [2.031, 4.266, -12.289], [-10.902, 13.103, -12.162], [-2.194, 6.604, -10.957], [-6.492, 15.177, -10.791], [2.136, 6.487, -10.76], [-6.45, 10.956, -10.752], [-6.613, 6.661, -10.702], [2.123, 2.173, -10.631], [-4.334, 6.535, -9.312], [-0.077, 6.58, -9.293], [-8.674, 10.884, -9.252], [-8.684, 15.236, -9.229], [-0.074, 2.148, -9.162], [-4.362, 10.903, -9.136], [-4.353, 13.111, -7.663], [-8.717, 13.058, -7.698], [-0.001, 8.736, -7.712], [-4.35, 8.669, -7.686], [0.003, -0.038, -7.664], [-0.019, 4.39, -7.707], [-6.537, 13.075, -6.152], [-10.896, 13.075, -6.152], [-2.179, 8.716, -6.152], [-6.537, 8.716, -6.152], [2.179, 4.358, -6.152], [-2.179, 4.358, -6.152], [-6.537, 10.896, -4.608], [-6.537, 15.254, -4.608], [-2.179, 6.537, -4.608], [-2.179, 10.896, -4.608], [2.179, 2.179, -4.608], [2.179, 6.537, -4.608], [-4.358, 10.896, -3.064], [-8.716, 10.896, -3.064], [0.0, 6.537, -3.064], [-4.358, 6.537, -3.064], [-8.716, 15.254, -3.064], [0.0, 2.179, -3.064], [-4.358, 13.075, -1.532], [-8.716, 13.075, -1.532], [0.0, 8.716, -1.532], [-4.358, 8.716, -1.532], [0.0, 0.0, -1.532], [0.0, 4.358, -1.532], [-6.537, 13.075, 0.0], [-10.896, 13.075, 0.0], [-2.179, 8.716, 0.0], [-6.537, 8.716, 0.0], [2.179, 4.358, 0.0], [-2.179, 4.358, 0.0], [-6.537, 10.896, 1.544], [-6.537, 15.254, 1.544], [-2.179, 6.537, 1.544], [-2.179, 10.896, 1.544], [2.179, 2.179, 1.544], [2.179, 6.537, 1.544], [-4.358, 10.896, 3.088], [-8.716, 10.896, 3.088], [0.0, 6.537, 3.088], [-4.358, 6.537, 3.088], [-8.716, 15.254, 3.088], [0.0, 2.179, 3.088], [-4.358, 13.075, 4.62], [-8.716, 13.075, 4.62], [0.0, 8.716, 4.62], [-4.358, 8.716, 4.62], [0.0, 0.0, 4.62], [0.0, 4.358, 4.62], [-6.537, 13.075, 6.152], [-10.896, 13.075, 6.152], [-2.179, 8.716, 6.152], [-6.537, 8.716, 6.152], [2.179, 4.358, 6.152], [-2.179, 4.358, 6.152], [-6.488, 10.888, 7.687], [-6.596, 15.25, 7.669], [-2.201, 6.553, 7.702], [-2.202, 10.897, 7.706], [2.187, 2.174, 7.691], [2.234, 6.535, 7.662], [-8.735, 10.89, 9.126], [0.048, 6.615, 9.15], [0.024, 2.139, 9.245], [-8.736, 15.207, 9.269], [-4.394, 6.618, 9.283], [-4.355, 10.881, 9.318], [0.088, 4.424, 10.623], [-4.504, 13.162, 10.707], [-8.813, 12.962, 10.745], [-4.269, 4.417, 10.744], [-8.698, 17.382, 10.832], [-4.431, 8.731, 10.946], [-2.038, 4.508, 12.24], [2.124, 4.37, 12.296], [-6.642, 12.947, 12.303], [-1.935, 8.175, 12.371], [-10.867, 12.913, 12.407], [-6.906, 8.693, 12.524], [-4.394, 8.986, 13.436], [-2.421, 10.577, 13.475], [-1.466, 2.277, 13.484], [-7.653, 15.051, 13.731], [1.983, 2.139, 13.745], [-5.958, 10.97, 14.055], [-0.912, 6.145, 14.234], [-2.628, 4.26, 14.997], [-1.51, 8.425, 15.083], [-7.681, 9.396, 15.098], [-6.322, 13.338, 15.089], [-10.498, 12.122, 15.145], [1.356, 5.619, 15.161], [-9.216, 16.093, 15.253], [0.016, 1.633, 15.264], [-5.303, 6.91, 15.333], [-3.878, 10.919, 15.435], [-8.155, 11.718, 15.938], [-2.998, 6.551, 16.035], [-0.338, 3.926, 16.058], [-5.456, 9.164, 16.241], [-10.779, 14.375, 16.249], [0.431, 7.412, 16.701], [-7.349, 15.166, 16.797], [-4.689, 12.69, 16.963], [3.063, 4.775, 16.984], [-2.112, 10.007, 17.06], [-2.169, 4.726, 17.876], [-7.354, 10.011, 17.939], [-7.022, 12.928, 17.925], [-9.95, 12.555, 17.93], [-1.753, 7.661, 17.954], [0.466, 2.142, 18.013], [0.753, 5.155, 17.997], [-4.706, 7.364, 18.081], [-9.577, 15.578, 18.078], [-4.382, 10.387, 18.174], [-1.849, 2.468, 18.995], [-4.402, 5.057, 19.039], [-7.001, 7.743, 19.117], [-9.645, 10.303, 19.009], [-12.229, 12.934, 19.041], [1.682, 3.383, 19.769], [-0.992, 5.93, 19.742], [-3.5, 8.588, 19.846], [-6.19, 11.215, 19.79], [-8.752, 13.768, 19.751], [-0.076, 1.656, 20.774], [-2.655, 4.228, 20.838], [-5.224, 6.834, 20.845], [-7.899, 9.517, 20.828], [-10.473, 12.074, 20.816], [1.301, 5.656, 20.855], [-1.228, 8.207, 20.865], [-3.894, 10.89, 20.922], [-6.48, 13.484, 20.851], [-9.094, 16.067, 20.844], [-0.383, 3.952, 21.905], [-2.93, 6.496, 21.941], [-5.618, 9.139, 21.919], [-8.192, 11.812, 21.929], [-10.85, 14.344, 21.848], [3.076, 4.766, 22.583], [0.534, 7.395, 22.694], [-2.091, 9.974, 22.641], [-4.723, 12.665, 22.682], [-7.32, 15.235, 22.636]]}, "structure_relaxed_in_r2scan": {"lattice_angstrom": [[4.358, 4.358, 0.0], [-13.075, 13.075, 0.0], [4.286, -4.372, 41.697]], "species": ["Pd", "Pd", "Pd", "Pd", "Pd", "Pd", "Pd", "Pd", "Pd", "Pd", "Ge", "Ge", "Ge", "Ge", "Ge", "Ge", "Ge", "Ge", "Ge", "Ge", "Pd", "Pd", "Pd", "Pd", "Pd", "Pd", "Pd", "Pd", "Pd", "Pd", "Ga", "Ga", "Ga", "Ga", "Ga", "Ga", "Pd", "Sb", "Sb", "Sb", "Sb", "Sb", "Sb", "Al", "Al", "Al", "Al", "Al", "Al", "Sb", "Sb", "Sb", "Sb", "Sb", "Sb", "Ga", "Ga", "Ga", "Ga", "Ga", "Ga", "Sb", "Sb", "Sb", "Sb", "Sb", "Sb", "Al", "Al", "Al", "Al", "Al", "Al", "Sb", "Sb", "Sb", "Sb", "Sb", "Sb", "Ga", "Ga", "Ga", "Ga", "Ga", "Ga", "Sb", "Sb", "Sb", "Sb", "Sb", "Sb", "Al", "Al", "Al", "Al", "Al", "Al", "Sb", "Sb", "Sb", "Sb", "Sb", "Sb", "Ga", "Ga", "Ga", "Ga", "Ga", "Ga", "Sb", "Sb", "Sb", "Sb", "Sb", "Sb", "Al", "Al", "Al", "Al", "Al", "Al", "Sb", "Sb", "Sb", "Sb", "Sb", "Sb", "Ga", "Ga", "Ga", "Ga", "Ga", "Ga", "Sb", "Sb", "Sb", "Sb", "Sb", "Sb", "Pd", "Al", "Al", "Al", "Al", "Al", "Al", "Pd", "Pd", "Pd", "Pd", "Pd", "Pd", "Pd", "Pd", "Pd", "Pd", "Ge", "Ge", "Ge", "Ge", "Ge", "Ge", "Ge", "Ge", "Ge", "Ge", "Pd", "Pd", "Pd", "Pd", "Pd", "Pd", "Pd", "Pd", "Pd", "Pd", "Ge", "Ge", "Ge", "Ge", "Ge", "Ge", "Ge", "Ge", "Ge", "Ge", "Pd", "Pd", "Pd", "Pd", "Pd", "Pd", "Pd", "Pd", "Pd", "Pd", "Ge", "Ge", "Ge", "Ge", "Ge", "Ge", "Ge", "Ge", "Ge", "Ge"], "cartesian_positions_angstrom": [[-3.871, 6.569, -18.144], [-8.966, 11.706, -18.074], [-11.682, 14.414, -18.014], [-0.832, 6.848, -18.079], [-8.641, 14.73, -18.028], [-1.14, 3.883, -17.98], [-5.991, 12.049, -17.955], [-6.323, 9.137, -17.955], [1.788, 4.293, -17.905], [-3.466, 9.534, -17.929], [-3.479, 4.241, -17.068], [-11.269, 12.126, -16.961], [-6.135, 6.852, -16.886], [-8.595, 9.448, -16.878], [-0.89, 1.677, -16.758], [-7.789, 12.916, -16.215], [-2.623, 7.596, -16.24], [-10.452, 15.547, -16.125], [-0.052, 5.13, -16.091], [-5.178, 10.308, -15.946], [-4.32, 5.955, -15.413], [-9.501, 11.297, -15.302], [-0.374, 7.417, -15.302], [-12.163, 13.868, -15.214], [-8.189, 15.215, -15.268], [-5.516, 12.66, -15.165], [-6.851, 8.528, -15.092], [-1.93, 3.668, -15.076], [-2.844, 9.828, -15.094], [2.226, 4.773, -15.061], [0.377, 3.044, -14.27], [-4.48, 8.092, -14.074], [-8.791, 13.242, -13.761], [-8.58, 9.834, -13.594], [-8.823, 16.744, -13.487], [-4.002, 4.48, -13.413], [-2.486, 6.51, -13.377], [-2.123, 9.031, -12.518], [-6.476, 13.026, -12.417], [-1.519, 4.182, -12.336], [-6.437, 8.791, -12.293], [2.005, 4.288, -12.278], [-10.935, 13.112, -12.215], [-2.201, 6.624, -10.945], [-6.497, 15.19, -10.809], [2.141, 6.518, -10.75], [-6.449, 10.96, -10.757], [-6.599, 6.643, -10.712], [2.106, 2.168, -10.652], [-4.336, 6.547, -9.292], [-0.079, 6.584, -9.281], [-8.68, 10.892, -9.248], [-8.695, 15.235, -9.238], [-0.07, 2.148, -9.143], [-4.356, 10.909, -9.141], [-4.353, 13.112, -7.669], [-8.717, 13.063, -7.698], [-0.002, 8.741, -7.706], [-4.349, 8.686, -7.685], [0.006, -0.044, -7.665], [-0.017, 4.39, -7.703], [-6.537, 13.075, -6.152], [-10.896, 13.075, -6.152], [-2.179, 8.716, -6.152], [-6.537, 8.716, -6.152], [2.179, 4.358, -6.152], [-2.179, 4.358, -6.152], [-6.537, 10.896, -4.608], [-6.537, 15.254, -4.608], [-2.179, 6.537, -4.608], [-2.179, 10.896, -4.608], [2.179, 2.179, -4.608], [2.179, 6.537, -4.608], [-4.358, 10.896, -3.064], [-8.716, 10.896, -3.064], [0.0, 6.537, -3.064], [-4.358, 6.537, -3.064], [-8.716, 15.254, -3.064], [0.0, 2.179, -3.064], [-4.358, 13.075, -1.532], [-8.716, 13.075, -1.532], [0.0, 8.716, -1.532], [-4.358, 8.716, -1.532], [0.0, 0.0, -1.532], [0.0, 4.358, -1.532], [-6.537, 13.075, 0.0], [-10.896, 13.075, 0.0], [-2.179, 8.716, 0.0], [-6.537, 8.716, 0.0], [2.179, 4.358, 0.0], [-2.179, 4.358, 0.0], [-6.537, 10.896, 1.544], [-6.537, 15.254, 1.544], [-2.179, 6.537, 1.544], [-2.179, 10.896, 1.544], [2.179, 2.179, 1.544], [2.179, 6.537, 1.544], [-4.358, 10.896, 3.088], [-8.716, 10.896, 3.088], [0.0, 6.537, 3.088], [-4.358, 6.537, 3.088], [-8.716, 15.254, 3.088], [0.0, 2.179, 3.088], [-4.358, 13.075, 4.62], [-8.716, 13.075, 4.62], [0.0, 8.716, 4.62], [-4.358, 8.716, 4.62], [0.0, 0.0, 4.62], [0.0, 4.358, 4.62], [-6.537, 13.075, 6.152], [-10.896, 13.075, 6.152], [-2.179, 8.716, 6.152], [-6.537, 8.716, 6.152], [2.179, 4.358, 6.152], [-2.179, 4.358, 6.152], [-6.51, 10.887, 7.696], [-6.595, 15.25, 7.686], [-2.204, 6.555, 7.706], [-2.211, 10.897, 7.714], [2.179, 2.175, 7.709], [2.236, 6.534, 7.674], [-8.739, 10.896, 9.148], [0.039, 6.614, 9.148], [0.016, 2.152, 9.275], [-8.738, 15.221, 9.285], [-4.4, 6.609, 9.283], [-4.37, 10.889, 9.316], [0.069, 4.444, 10.649], [-4.497, 13.157, 10.722], [-8.819, 12.978, 10.762], [-4.306, 4.404, 10.745], [-8.713, 17.391, 10.861], [-4.45, 8.73, 10.921], [-2.073, 4.523, 12.236], [2.101, 4.394, 12.32], [-6.64, 12.938, 12.295], [-1.966, 8.106, 12.333], [-10.882, 12.94, 12.415], [-6.884, 8.682, 12.524], [-4.342, 8.999, 13.386], [-2.386, 10.549, 13.468], [-1.426, 2.32, 13.518], [-7.641, 15.051, 13.722], [2.006, 2.168, 13.778], [-5.992, 10.939, 14.07], [-0.932, 6.17, 14.269], [-2.62, 4.306, 14.985], [-1.508, 8.468, 15.053], [-7.714, 9.368, 15.102], [-6.311, 13.313, 15.051], [-10.507, 12.07, 15.158], [1.354, 5.623, 15.105], [-9.194, 16.095, 15.248], [0.038, 1.617, 15.274], [-5.308, 6.923, 15.306], [-3.872, 10.886, 15.399], [-8.154, 11.717, 15.924], [-3.0, 6.591, 16.052], [-0.326, 3.914, 16.048], [-5.473, 9.177, 16.231], [-10.743, 14.341, 16.233], [0.454, 7.417, 16.68], [-7.336, 15.124, 16.814], [-4.706, 12.675, 16.941], [3.08, 4.756, 16.982], [-2.118, 10.014, 17.054], [-2.168, 4.744, 17.86], [-7.394, 10.021, 17.934], [-7.015, 12.885, 17.934], [-9.918, 12.538, 17.938], [-1.735, 7.669, 17.944], [0.478, 2.13, 18.026], [0.775, 5.162, 17.96], [-4.706, 7.374, 18.065], [-9.556, 15.524, 18.071], [-4.421, 10.4, 18.142], [-1.824, 2.47, 18.978], [-4.4, 5.08, 19.03], [-7.002, 7.746, 19.103], [-9.662, 10.284, 19.021], [-12.228, 12.912, 19.014], [1.696, 3.395, 19.737], [-0.965, 5.933, 19.737], [-3.488, 8.594, 19.81], [-6.189, 11.204, 19.808], [-8.75, 13.758, 19.768], [-0.044, 1.643, 20.792], [-2.645, 4.234, 20.788], [-5.227, 6.858, 20.851], [-7.879, 9.487, 20.843], [-10.483, 12.077, 20.814], [1.338, 5.645, 20.835], [-1.227, 8.222, 20.856], [-3.869, 10.861, 20.897], [-6.481, 13.484, 20.883], [-9.112, 16.069, 20.836], [-0.366, 3.962, 21.878], [-2.922, 6.502, 21.915], [-5.618, 9.134, 21.944], [-8.19, 11.794, 21.922], [-10.852, 14.339, 21.874], [3.08, 4.775, 22.585], [0.553, 7.424, 22.665], [-2.064, 9.981, 22.666], [-4.717, 12.649, 22.685], [-7.332, 15.238, 22.637]]}}], "notes_on_the_results": {"notes": ["in 2 of its 3 cells the two crystals have mixed, so the interface isn't abrupt: the barrier there is that of the mixed layer found, and not of the contact's own crystal and face, and the interface energy includes the heat of that reaction, as far as this thin cell and short search let it go", "the search could add or remove atoms at the chemical potentials given, as if from a reservoir, and the interface energy includes what that gained; had the two crystals been their only source, with pure elements left over or the alloy's proportions shifted, the same cells would give 0.91 J/m², or less if those elements reacted in turn", "along (001) this ordered alloy is a stack of pure planes, and the search tried only three of each face's four endings, so which parent compound's layer meets the contact, and a surplus of up to a plane, may come from that limit or from only a slight preference"]}, "run_times": ["structure search with the learned potential PET-MAD, 3 runs (70 to 206 atoms): 374 to 1,100 s each on 16 vCPUs (AMD EPYC).", "r²SCAN relaxation in our DFT code (70 atoms): 85 s on 16 vCPUs (AMD EPYC).", "r²SCAN single point in our DFT code (70 atoms): 156 s on 16 vCPUs (AMD EPYC).", "r²SCAN relaxation in our DFT code, 2 runs (199 to 206 atoms): 264 to 300 s each on 60 vCPUs (Intel Xeon).", "r²SCAN single point in our DFT code, 2 runs (199 to 206 atoms): 185 to 187 s each on 60 vCPUs (AMD EPYC)."]}